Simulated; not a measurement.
{"formula": "V2O3F3", "space_group": "P1", "property": "magnetic ground state among collinear orders", "method": {"name": "r²SCAN+U (U = 1 eV on V)", "program": "dft", "known_error": "On oxides and halides with a U in our tests, it told rightly whether a magnet has a net moment or is an antiferromagnet in 158 of 184, missed measured ordered moments by 0.3 μB on average, and gave an order to 10 of 11 that really have none. Its competing phases and elements may have used any of our builds. Put on one zero, their energies agreed within 0.13 meV per atom in nine of ten, but about one magnetic run in fifty ended in another state."}, "notes": ["The moments are spins alone, and a site's is that within a sphere whose radius is about 0.4 of its atom's shortest bond.", "A label such as V1 counts that element's sites, in the structure's order.", "A U can give moments to a compound with one d electron that really has none, as it does the metal SrVO₃, and VO₂, whose ions really pair."], "caution": "Some of these results are doubtful; see the notes after them.", "structure": {"cell": {"a": 5.086, "b": 5.251, "c": 12.575, "alpha": 88.77, "beta": 90.04, "gamma": 61.48}, "sites": [["V", "1a", 0, 0, 0], ["V", "1a", 0.013, 0.9997, 0.5066], ["V", "1a", 0.3242, 0.3703, 0.1651], ["V", "1a", 0.3486, 0.3348, 0.6699], ["V", "1a", 0.6808, 0.6948, 0.3439], ["V", "1a", 0.7273, 0.5969, 0.8338], ["O", "1a", 0.0073, 0.513, 0.7183], ["O", "1a", 0.1029, 0.4543, 0.2659], ["O", "1a", 0.1455, 0.6383, 0.0773], ["O", "1a", 0.336, 0.8395, 0.3821], ["O", "1a", 0.5421, 0.4498, 0.776], ["O", "1a", 0.6758, 0.1656, 0.0525], ["O", "1a", 0.7742, 0.1337, 0.602], ["O", "1a", 0.8461, 0.7924, 0.4364], ["O", "1a", 0.9628, 0.3343, 0.9136], ["F", "1a", 0.2134, 0.1023, 0.1072], ["F", "1a", 0.2498, 0.1893, 0.5435], ["F", "1a", 0.3135, 0.6567, 0.5784], ["F", "1a", 0.4437, 0.8059, 0.9338], ["F", "1a", 0.4714, 0.9765, 0.739], ["F", "1a", 0.5832, 0.5008, 0.2155], ["F", "1a", 0.6382, 0.9745, 0.243], ["F", "1a", 0.7964, 0.3162, 0.4033], ["F", "1a", 0.9101, 0.8532, 0.8759]], "relaxed_in": "r²SCAN+U (U = 1 eV on V)", "starting_structure": "a calculated one from the Alexandria database"}, "values": {"magnetic_order": "antiferromagnetic", "kind_of_order_is_decided_in_this_method": true, "net_moment_μB_per_formula_unit": 0.0, "site_moments_μB": {"V1": [0.66, -0.66], "V2": [0.7, -0.7], "V3": [0.11, -0.11], "V4": [0.73, -0.73], "V5": [0.11, -0.11], "O1": [0.1, -0.1], "O3": [0.06, -0.06], "O5": [0.03, -0.03], "O6": [0.11, -0.11], "O7": [0.12, -0.12], "O8": [0.07, -0.07]}, "list_of_orders": [{"order": "the ground state's order (spins opposed in 1/3 of the V2–V4 pairs at 3.64 Å, all of the V1–V4 pairs at 5.04 Å and none of the V1–V2 pairs at 6.37 Å)", "energy_meV_per_magnetic_atom": -3.0}, {"order": "spins opposed in 1/3 of the V2–V4 pairs at 3.64 Å, all of the V1–V4 pairs at 5.04 Å and all of the V1–V2 pairs at 6.37 Å", "energy_meV_per_magnetic_atom": -2.9}, {"order": "spins opposed in 1/3 of the V2–V4 pairs at 3.64 Å, none of the V1–V4 pairs at 5.04 Å and none of the V1–V2 pairs at 6.37 Å", "energy_meV_per_magnetic_atom": -2.7}, {"order": "spins opposed in all of the V2–V4 pairs at 3.64 Å, none of the V1–V4 pairs at 5.04 Å and none of the V1–V2 pairs at 6.37 Å", "energy_meV_per_magnetic_atom": -1.2}, {"order": "parallel spins", "energy_meV_per_magnetic_atom": 0}]}, "ground_state": {"method": "r²SCAN+U", "program": "dft", "energy_above_hull_meV_per_atom": 14}, "notes_on_the_results": {"notes": ["By their coarse meshes of k-points, the list's energies can be several meV off.", "Another structure of this formula, one built by analogy in space group P-1, is large and not calculated here, and lies about 9 meV per atom below the crystal by learned potentials' estimate. The estimate rests on a structure that a learned potential relaxed, and DFT didn't.", "Spins are opposed in 1/3 of the V2–V4 pairs at 3.64 Å and in all of the V1–V4 pairs at 5.04 Å. The pairs that O or F bridges at over 140° are V–O–V at 3.64 Å (156°), all parallel; and V–F–V at 3.65 Å (140°), all opposed.", "This is the lowest state found from 33 collinear starts. The list's distances and energies, per magnetic atom, are from rougher runs with fewer k-points, on the structure relaxed from parallel spins. With the full k-points, and relaxed only where that promised a gain, this state lies 2.9 meV per magnetic atom below parallel spins. Relaxing this order promised next to no gain, so its structure is the one to which the parallel start relaxed. The list leaves out further states, from −2.7 up. The atoms that count as magnetic here are half of the V.", "The electrons with a U may settle in several states, and this is the lowest that a search found in this cell."]}}